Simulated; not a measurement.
{"formula": "Mo3B2", "space_group": "P4/mbm", "property": "Bader charges", "method": {"name": "r²SCAN, with Bader's analysis of the density", "program": "our DFT code", "known_error": "In our tests on over 100 crystals, our DFT code's and VASP's mean charges of an element differed by 0.01 e in the median, and by about 0.3 e at most, in perchlorates, where our DFT code's match a calculation with all the electrons."}, "notes": ["Sites are numbered by element in the order of the structure's list, and are given only where an element's atoms differ by 0.05 e or more.", "A Bader charge is not an oxidation state: in a salt it's usually smaller, and in an alloy it also counts how the atoms share the space.", "Our own script averages the atoms' charges, and gives any maximum of the density on a bond between two like atoms of a non-metal or metalloid to those atoms.", "Electrons between the atoms, as in an electride, count as an atom's unless the density has a maximum there."], "values": {"mean_charges_e": {"Mo": 0.62, "B": -0.93}, "charges_of_unlike_sites_e": {"Mo1": 0.41, "Mo2": 0.73}, "mean_basin_volumes_Å3": {"Mo": 12.9, "B": 9.1}}, "structure": {"cell": {"a": 6.01, "c": 3.145}, "sites": [["Mo", "2a", 0, 0, 0], ["Mo", "4h", 0.1729, 0.6729, 0.5], ["B", "4g", 0.3877, 0.8877, 0]], "relaxed_in": "r²SCAN", "starting_structure": "a calculated one from the Materials Project"}, "ground_state": {"method": "r²SCAN", "program": "our DFT code", "energy_above_hull_meV_per_atom": 21, "magnetic_order": "none"}, "run_times": {"this_property": ["Our DFT code, r²SCAN single point with Bader charges (10 atoms, 704 k-points): 27 s on 4 vCPUs (AMD EPYC)."]}}